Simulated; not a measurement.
{"material": "amorphous SiO₂/largely crystalline HfO₂ with an oxide layer of 50% Hg and 50% Sc", "family": "dipole layers between amorphous silica and largely crystalline hafnia", "design": {"dopant": "Sc", "codopant": "Hg", "share": 50}, "added_cations_1e14_per_cm2": {"Hg": 3.63, "Sc": 3.63}, "method": "Learned potentials made this structure. NEP89 quenched the two films, and PET-MAD relaxed them, and then, with every mass set to 25 u, melted the middle of the stack at 5000 K, held it at 3200 K for 4.5 ps, cooled it to 1400 K in 9 ps and then to 100 K, and relaxed it. r²SCAN at 500 eV (PAW, Γ point, dipole correction) then relaxed it for up to 12 steps, towards 0.12 eV/Å. Atoms tagged 0 stayed where the potentials put them, and those tagged 2 moved as one body. The undoped stacks' and crystalline oxides' values were calculated beforehand in the DFT code, with the same PAW files. A threshold shift is the vacuum step of a blank, which is the same stack with a layer of HfO₂, less this stack's.", "check_against_measurements": "This method missed its check: for six elements, differences between mean shifts were 0.32 V off, where 0.25 was allowed and predicting no change gives 0.44. That supports a large change's direction, and not its size. The other quantities are unchecked. No measured shift was compared for Hg. Measured with Sc alone, in other stacks: −0.05 V for a whole film of its oxide, with fixed charge taken out (Adachi et al., ECS Transactions 11(4), 157, 2007).", "limits": "There is no silicon channel, gate metal or fixed charge, and the layer was put at the interface by hand. The potentials have no explicit long-range electrostatics. PET-MAD's energies favour large dipoles more than r²SCAN's do, so it probably exaggerates differences between layers. The slab's free faces can set its gap. The melt's height is fixed by an assumed volume for each oxide, which the added thickness mostly repeats.", "note": "This is one small glass. Its step scatters from glass to glass by 0.6 to 1.2 V, depending on the layer, so only the mean of many is a prediction. A state's shares are as the DFT code divides it among the atoms, and another division would give other shares.", "zero_of_the_shifts": "The blank only adds HfO₂ to HfO₂, which should shift nothing, yet its vacuum step lies 0.26 ± 0.05 V from that of the stack with no layer, for an unknown cause. So the zero of these shifts is unsure by about that much, and those from the blank were mostly more negative than the measured ones.", "left_out_of_the_mean_because": "the gap was under 0.2 eV", "r2SCAN": {"vacuum_step_hafnia_less_silica_eV": -0.449, "slab_gap_eV": 0.092, "highest_filled_state_shares": {"O": 0.79, "Si": 0.01, "Hf": 0.02, "Hg": 0.17, "Sc": 0.01}, "lowest_empty_state_shares": {"O": 0.61, "Si": 0.02, "Hf": 0.01, "Hg": 0.35, "Sc": 0.0}, "threshold_shift_V": -1.328, "largest_force_left_eV_per_angstrom": 0.479, "dopants": {"Hg": {"effective_coordination_number": 2.84, "oxygen_bond_angstrom": 2.205, "share_of_its_oxygens_on_Si": 1.0, "share_of_its_oxygens_on_Hf": 0.17}, "Sc": {"effective_coordination_number": 5.18, "oxygen_bond_angstrom": 2.099, "share_of_its_oxygens_on_Si": 0.35, "share_of_its_oxygens_on_Hf": 0.8}}, "Si_O_Si_bridges": 37, "oxygens_on_one_Si": 22, "O_O_bonds": 0}, "structure_from_the_learned_potentials": {"cell_angstrom": [10.5, 10.5, 29.0], "elements": "O O Si O Si Si Si O O O O Si O O O O O O O Si O Si O Si O Si Si O O Si O Si O O O O O Si O O Si O Si Si O O Si O O O O Si Si O O O Si O Si O O O O O O O O Si O Si Si O O O O O Hf O O Hf Hf Hf O O Hf O O O O O Hf O O Hf Hf Hf Hf O O O O O Hf O Hf O O O Hf O O O O O O O Hf Hf Hf Hf Hf O Hf Hf O O O O O O Hf O O Hf O O O Hf O O Hf O O O O O Hg Sc O Sc Sc Sc O O O O O O Hg O Hg Hg", "tags": "101011100100100101101010100100100100001110111010000001001110011101100010112121111111211222211212121111211221211222221111112121111111211112211111111111111111111111", "positions_angstrom": [[3.704, 1.362, 9.881], [4.858, 1.587, 7.495], [4.968, 6.833, 9.393], [4.294, 5.002, 6.573], [7.596, 0.671, 15.813], [4.225, 1.84, 11.377], [0.655, 3.103, 16.623], [9.667, 4.363, 5.978], [8.791, 8.791, 8.121], [6.905, 2.179, 15.479], [9.619, 6.216, 7.641], [8.195, 3.984, 6.598], [4.148, 5.888, 10.415], [8.882, 0.385, 5.026], [7.023, 5.058, 6.242], [10.115, 3.07, 9.846], [2.601, 3.229, 5.762], [3.379, 0.989, 12.432], [9.01, 1.216, 12.189], [2.325, 1.642, 5.862], [4.477, 2.954, 16.709], [7.65, 1.052, 5.872], [1.928, 9.742, 13.702], [9.894, 7.629, 8.377], [7.414, 9.898, 10.983], [5.708, 5.776, 6.83], [1.197, 8.036, 6.101], [1.788, 8.011, 15.856], [0.794, 8.129, 7.699], [0.125, 5.529, 6.547], [5.743, 8.018, 10.156], [8.999, 10.402, 8.127], [2.305, 1.253, 7.465], [4.543, 5.568, 13.008], [0.942, 1.291, 5.12], [7.701, 0.554, 7.424], [5.988, 5.991, 8.418], [3.509, 1.893, 8.372], [7.964, 7.239, 11.299], [9.875, 6.314, 18.624], [3.754, 5.002, 11.736], [0.524, 9.231, 5.249], [6.853, 8.418, 11.303], [2.455, 0.79, 13.771], [9.875, 5.686, 12.389], [8.339, 3.732, 8.195], [2.307, 8.324, 14.385], [3.242, 3.494, 8.382], [4.696, 9.592, 6.938], [5.389, 7.23, 6.168], [7.774, 2.646, 5.819], [4.857, 0.524, 6.237], [4.173, 8.086, 6.846], [8.064, 4.645, 10.749], [3.883, 7.493, 8.34], [3.593, 0.827, 5.253], [8.534, 3.425, 9.771], [0.132, 1.816, 15.866], [8.324, 5.77, 11.918], [1.544, 5.079, 7.207], [6.196, 0.616, 5.339], [8.719, 0.356, 14.752], [4.051, 3.444, 11.427], [10.178, 7.268, 9.894], [0.556, 6.672, 5.481], [9.364, 0.301, 9.635], [2.16, 5.072, 12.075], [10.387, 0.167, 5.606], [2.803, 8.039, 5.985], [2.924, 4.26, 6.977], [8.323, 0.759, 10.824], [10.269, 0.291, 7.217], [2.533, 2.789, 21.315], [8.446, 1.03, 21.18], [6.057, 4.527, 22.15], [2.905, 7.946, 19.405], [1.782, 6.273, 23.127], [4.962, 6.298, 20.731], [3.923, 8.09, 14.477], [1.279, 6.283, 19.599], [5.485, 6.994, 13.977], [3.121, 7.793, 17.334], [7.909, 0.936, 17.395], [8.448, 7.998, 21.144], [9.467, 1.024, 22.905], [7.396, 6.171, 19.492], [0.371, 4.469, 20.047], [6.055, 1.026, 22.157], [8.253, 2.774, 23.251], [3.112, 8.025, 23.088], [6.945, 6.279, 21.532], [5.758, 1.498, 11.721], [2.054, 6.114, 17.788], [1.782, 9.77, 23.13], [3.994, 8.032, 21.201], [6.946, 2.775, 21.532], [1.462, 2.817, 19.546], [8.251, 6.269, 23.247], [7.676, 7.995, 17.626], [7.602, 2.823, 19.427], [10.152, 3.316, 17.932], [9.989, 9.745, 18.512], [9.469, 4.525, 22.892], [2.505, 9.817, 17.641], [6.368, 9.689, 17.836], [3.108, 1.022, 23.078], [0.031, 2.766, 22.189], [5.312, 0.904, 18.031], [6.946, 9.776, 21.535], [8.447, 4.538, 21.157], [2.513, 6.236, 21.297], [8.251, 9.77, 23.258], [0.03, 6.272, 22.191], [0.029, 9.77, 22.2], [6.055, 8.026, 22.159], [0.742, 4.52, 23.965], [4.066, 4.522, 21.243], [4.01, 1.019, 21.18], [6.29, 6.365, 17.595], [8.891, 4.584, 19.077], [8.174, 5.102, 15.15], [5.01, 2.766, 20.699], [9.468, 8.025, 22.901], [9.027, 8.084, 19.136], [3.11, 4.526, 23.077], [0.502, 8.094, 20.009], [2.037, 2.776, 17.535], [2.49, 9.798, 21.249], [7.349, 5.598, 13.236], [1.546, 7.216, 13.446], [3.562, 4.538, 17.486], [4.987, 9.762, 20.657], [0.742, 1.025, 23.974], [9.854, 1.804, 13.966], [6.148, 8.351, 12.747], [6.488, 9.996, 15.855], [2.99, 4.398, 19.445], [1.781, 2.772, 23.125], [0.741, 8.019, 23.972], [7.521, 9.807, 19.553], [1.451, 9.869, 19.356], [5.414, 4.631, 18.343], [5.119, 8.156, 17.9], [2.925, 1.156, 19.42], [6.615, 6.444, 15.552], [3.226, 1.019, 15.15], [6.182, 1.882, 13.611], [6.254, 2.768, 17.668], [0.385, 1.169, 19.776], [8.954, 0.929, 19.15], [0.528, 5.465, 14.153], [3.469, 1.164, 17.154], [1.191, 4.317, 15.697], [1.216, 1.755, 13.386], [9.633, 6.266, 15.205], [4.317, 6.185, 16.621], [7.767, 4.683, 17.17], [9.327, 3.707, 14.22], [0.772, 7.526, 11.556], [7.669, 2.094, 10.122], [0.892, 4.054, 10.922], [2.318, 9.436, 10.192]]}, "structure_after_r2SCAN": {"cell_angstrom": [10.5, 10.5, 29.0], "elements": "O O Si O Si Si Si O O O O Si O O O O O O O Si O Si O Si O Si Si O O Si O Si O O O O O Si O O Si O Si Si O O Si O O O O Si Si O O O Si O Si O O O O O O O O Si O Si Si O O O O O Hf O O Hf Hf Hf O O Hf O O O O O Hf O O Hf Hf Hf Hf O O O O O Hf O Hf O O O Hf O O O O O O O Hf Hf Hf Hf Hf O Hf Hf O O O O O O Hf O O Hf O O O Hf O O Hf O O O O O Hg Sc O Sc Sc Sc O O O O O O Hg O Hg Hg", "tags": "101011100100100101101010100100100100001110111010000001001110011101100010112121111111211222211212121111211221211222221111112121111111211112211111111111111111111111", "positions_angstrom": [[3.535, 1.41, 9.91], [4.858, 1.587, 7.495], [5.023, 6.91, 9.357], [4.294, 5.002, 6.573], [7.077, 1.378, 15.829], [3.879, 2.091, 11.37], [0.17, 3.486, 16.695], [9.667, 4.363, 5.978], [8.791, 8.791, 8.121], [6.492, 2.959, 15.454], [9.619, 6.216, 7.641], [8.195, 3.984, 6.598], [4.418, 5.944, 10.488], [8.882, 0.385, 5.026], [7.023, 5.058, 6.242], [9.991, 3.129, 10.047], [2.601, 3.229, 5.762], [3.068, 1.126, 12.392], [9.136, 1.218, 12.176], [2.325, 1.642, 5.862], [3.889, 3.443, 16.776], [7.65, 1.052, 5.872], [1.465, 10.152, 13.671], [9.894, 7.629, 8.377], [7.342, 10.004, 11.126], [5.708, 5.776, 6.83], [1.197, 8.036, 6.101], [1.425, 8.634, 15.87], [0.794, 8.129, 7.699], [0.125, 5.529, 6.547], [5.758, 8.196, 9.997], [8.999, 10.402, 8.127], [2.305, 1.253, 7.465], [4.108, 5.599, 13.076], [0.942, 1.291, 5.12], [7.701, 0.554, 7.424], [5.988, 5.991, 8.418], [3.509, 1.893, 8.372], [7.801, 7.329, 11.342], [9.268, 6.768, 18.66], [3.492, 5.247, 11.625], [0.524, 9.231, 5.249], [6.695, 8.525, 11.295], [2.172, 1.146, 13.805], [9.586, 5.844, 12.457], [8.339, 3.732, 8.195], [1.832, 8.708, 14.342], [3.242, 3.494, 8.382], [4.696, 9.592, 6.938], [5.389, 7.23, 6.168], [7.774, 2.646, 5.819], [4.857, 0.524, 6.237], [4.173, 8.086, 6.846], [7.896, 4.704, 10.744], [3.883, 7.493, 8.34], [3.593, 0.827, 5.253], [8.427, 3.47, 9.798], [-0.123, 2.147, 15.872], [8.025, 5.821, 11.943], [1.544, 5.079, 7.207], [6.196, 0.616, 5.339], [8.168, 1.046, 14.737], [3.38, 3.632, 11.411], [10.157, 7.189, 9.882], [0.556, 6.672, 5.481], [9.333, 0.297, 9.66], [1.98, 5.812, 11.5], [10.387, 0.167, 5.606], [2.803, 8.039, 5.985], [2.924, 4.26, 6.977], [8.314, 0.8, 10.875], [10.269, 0.291, 7.217], [1.948, 3.246, 21.359], [7.796, 1.485, 21.225], [5.426, 4.999, 22.193], [2.317, 8.452, 19.475], [1.151, 6.745, 23.17], [4.346, 6.772, 20.771], [3.376, 8.312, 14.105], [0.663, 6.729, 19.64], [4.957, 7.169, 13.897], [2.597, 8.3, 17.471], [7.365, 1.555, 17.41], [7.809, 8.476, 21.173], [8.836, 1.496, 22.948], [6.79, 6.675, 19.478], [-0.27, 4.895, 20.053], [5.424, 1.498, 22.2], [7.622, 3.246, 23.294], [2.48, 8.497, 23.131], [6.314, 6.751, 21.575], [5.436, 2.031, 11.724], [1.462, 6.645, 17.822], [1.151, 10.242, 23.173], [3.39, 8.506, 21.294], [6.314, 3.248, 21.575], [0.885, 3.274, 19.64], [7.62, 6.741, 23.29], [7.096, 8.467, 17.562], [6.995, 3.3, 19.508], [9.542, 3.765, 17.85], [9.365, 10.226, 18.565], [8.838, 4.997, 22.935], [1.892, 10.312, 17.715], [5.86, 10.204, 17.762], [2.476, 1.495, 23.121], [-0.601, 3.239, 22.231], [4.742, 1.368, 18.091], [6.314, 10.249, 21.578], [7.818, 5.047, 21.183], [1.89, 6.704, 21.336], [7.62, 10.243, 23.3], [-0.602, 6.744, 22.234], [-0.602, 10.242, 22.243], [5.424, 8.498, 22.202], [0.111, 4.992, 24.007], [3.451, 5.005, 21.293], [3.421, 1.478, 21.267], [5.721, 6.835, 17.574], [8.28, 5.056, 19.114], [7.498, 5.15, 15.227], [4.399, 3.238, 20.697], [8.836, 8.497, 22.943], [8.398, 8.534, 19.169], [2.478, 4.998, 23.119], [-0.125, 8.546, 20.044], [1.494, 3.189, 17.658], [1.867, 10.272, 21.3], [6.975, 5.584, 13.18], [0.826, 7.604, 13.646], [2.93, 5.042, 17.507], [4.367, 10.23, 20.725], [0.111, 1.497, 24.017], [9.631, 2.158, 13.979], [5.819, 8.375, 12.64], [5.941, 10.733, 15.806], [2.345, 4.9, 19.474], [1.15, 3.244, 23.168], [0.11, 8.491, 24.015], [6.898, 10.277, 19.542], [0.796, 10.341, 19.45], [4.76, 5.174, 18.403], [4.574, 8.695, 17.849], [2.331, 1.569, 19.47], [6.04, 6.622, 15.483], [2.961, 1.274, 15.17], [5.798, 2.542, 13.586], [5.624, 3.34, 17.865], [-0.237, 1.65, 19.856], [8.333, 1.398, 19.23], [-0.119, 5.782, 14.425], [2.952, 1.638, 17.21], [0.804, 4.718, 15.836], [1.052, 2.232, 13.427], [8.905, 6.397, 15.4], [3.728, 6.697, 16.626], [7.089, 5.034, 17.277], [8.985, 3.996, 14.265], [0.242, 7.693, 11.704], [7.61, 2.108, 10.183], [0.731, 4.481, 10.686], [1.059, 10.338, 10.989]]}, "run_times": ["melt and quench of 2 cells with the learned potential PET-MAD, 64 runs (162 atoms): 2,800 to 8,957 s each on 4 vCPUs (AMD EPYC, Intel Xeon).", "r²SCAN relaxation, 122 runs (162 atoms): 133 to 1,452 s each on 16 vCPUs (AMD EPYC, Intel Xeon).", "HSE06 single point, 2 runs (162 atoms): 422 to 810 s each on 16 vCPUs (AMD EPYC, Intel Xeon)."]}